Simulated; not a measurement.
{"formula": "La7AsBr12", "space_group": "R-3", "property": "band gap", "method": {"name": "HSE06, without phonons or spin–orbit coupling", "program": "dft", "known_error": "In our tests HSE06 closed several narrow gaps, of up to 0.3 eV, and an optical one of 0.75 eV. A zero can also be false where the real crystal has a lower symmetry."}, "notes": ["The calculation keeps the crystal's symmetry, so it could miss a gap that needs orbitals or charges to order, or atoms to pair."], "structure": {"cell": {"a": 15.298, "c": 10.243}, "sites": [["La", "3a", 0, 0, 0], ["La", "18f", 0.0488, 0.1719, 0.3408], ["As", "3b", 0, 0, 0.5], ["Br", "18f", 0.0221, 0.5899, 0.1684], ["Br", "18f", 0.0521, 0.1857, 0.8425]], "relaxed_in": "r²SCAN+rVV10", "starting_structure": "a calculated one from the Alexandria database"}, "values": {"band_gap_eV": 0.0}, "ground_state": {"method": "r²SCAN+rVV10", "program": "dft", "energy_above_hull_meV_per_atom": 38, "band_gap_eV": 0.0, "magnetic_order": "none"}, "notes_on_the_results": {"notes": ["The bands touch, cross or nearly do, so any gap is under 0.05 eV.", "The band edges aren't followed once the gap has closed, so how far the bands overlap or have crossed is unknown."]}, "run_times": {"this_property": ["HSE06 single point with band energies (20 atoms, 3×3×3 k-mesh, bands at 6 k-points): 42 s on 32 vCPUs (AMD EPYC)."]}}